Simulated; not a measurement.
{"formula": "LaHfIr2Zn", "space_group": "I-4m2", "property": "Mössbauer parameters", "of": {"nucleus": "193Ir"}, "method": {"name": "r²SCAN", "program": "dft", "known_error": "These runs use's own PAW data, which differ from the ground state's."}, "notes": ["Spin–orbit coupling is left out, which can move the gradients at and beside Hf and Ir. In our tests it moved some heavy elements' by next to nothing, and Bi's in Bi₂Se₃ by over half."], "values": {"sites": {"Ir": {"isomer_shift_mm_per_s": 2.12, "quadrupole_splitting_mm_per_s": -3.83, "Vzz_1e21_V_per_m2": -23.8, "asymmetry": 0.51, "Vzz_axis": "along c (towards a neighbouring Ir)"}}}, "structure": {"cell": {"a": 4.127, "c": 11.935}, "sites": [["La", "2a", 0, 0, 0], ["Hf", "2c", 0, 0.5, 0.25], ["Ir", "4e", 0, 0, 0.3895], ["Zn", "2d", 0, 0.5, 0.75]], "relaxed_in": "r²SCAN", "starting_structure": "a calculated one from the Alexandria database"}, "ground_state": {"method": "r²SCAN", "program": "dft", "energy_above_hull_meV_per_atom": 68, "magnetic_order": "none"}, "notes_on_the_results": {"notes": ["The parameters are for atoms at rest. Velocities are for the γ ray of 73 keV. The splitting has the sign of eQVzz, for the ground level's tabulated quadrupole moment Q of +751 mb (Stone, IAEA, INDC(NDS)-0833, 2021).", "By Löwdin's projections in the DFT code, Ir's d orbitals hold 8.19 electrons, and dxy + dx²−y² − (dxz + dyz)/2 − dz² is +0.13, with z along the axis of Vzz. These counts move charge from anions to cations, so they compare only between sites with like neighbours, and to about 0.03 electron. A positive imbalance makes Vzz more positive, but uneven p orbitals, which aren't counted, often outweigh it.", "The isomer shift is against Ir metal, from the density at the nucleus by a straight line that is fitted to the measured shifts of 7 sites. So few sites make the known error itself unsure, and five of them are complex ions, which we calculated in salts of our own choice."]}, "run_times": {"this_property": ["r²SCAN single point with electric field gradients (5 atoms, 4,000 k-points): 69 s on 4 vCPUs (Intel Xeon).", "r²SCAN single point with electric field gradients on a coarser k-mesh as a check (5 atoms, 1,944 k-points): 52 s on 4 vCPUs (Intel Xeon).", "r²SCAN single point (5 atoms, 864 k-points): 36 s on 4 vCPUs (AMD EPYC).", "Together these used 10 vCPU-minutes."]}}